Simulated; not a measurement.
{"formula": "NiPd8Ga2", "space_group": "C2/m", "property": "orbital make-up of the electronic states", "method": {"name": "r²SCAN, with Löwdin's projections of the states", "program": "our DFT code", "known_error": "In our tests on 61 crystals, our DFT code and VASP agreed within 0.05 eV on a centre and 1 point on a share nine times in ten, but another choice of orbitals often changes a share by 10 to 60% of itself, and typically moves a centre by 0.1 eV, or by 0.3 for an early metal's d and 0.7 for a metal's p."}, "notes": ["Our DFT code projects the states on free atoms' orbitals, made orthogonal by Löwdin's method, and our own script averages over energy, so counts and shares are approximate.", "A shell's centre is the mean energy of the middle 80% of its filled states, over all its element's atoms, and its marks are the means around their 10% and 90% points. Its count includes its share of the bonds, so a formally empty shell has one too.", "Energies are from the Fermi level, and states are counted down to −12 eV, or −17 for Ga 4s and Ga 4p. A shell may have gaps between its marks, so its centre is a mean and needn't be a level. Weight in a distant band can pull a mark far out, and the centre too.", "Densities of states are of both spins, and are converged to about 5%, except beside narrow peaks and in dips. Those at the Fermi level are averaged over about 0.1 eV, so beside a steep edge they take in its tail.", "The rest of the states lies in shells that aren't named, such as most elements' outer s, or in no orbital, as between the atoms. Most metals' empty p shells aren't projected on, so their neighbours' counts and shares take in part of that weight.", "The remaining notes are on the crystal's structure and ground state.", "r²SCAN can give a metal moments that are too large, or that the real one lacks, and can choose the wrong order."], "structure": {"cell": {"a": 13.53, "b": 4.039, "c": 6.181, "beta": 109.3}, "sites": [["Ni", "2a", 0, 0, 0], ["Pd", "4i", 0.1029, 0, 0.4629], ["Pd", "4i", 0.1744, 0, 0.9293], ["Pd", "4i", 0.3472, 0, 0.7854], ["Pd", "4i", 0.4603, 0, 0.264], ["Ga", "4i", 0.2842, 0, 0.3409]], "relaxed_in": "r²SCAN", "starting_structure": "a calculated one from the Alexandria database"}, "values": {"filled_shells": {"Ni 3d": {"electrons_per_atom": 8.7, "centre_eV": -1.68, "lower_mark_eV": -3.6, "upper_mark_eV": -0.4}, "Pd 4d": {"electrons_per_atom": 9.3, "centre_eV": -2.76, "lower_mark_eV": -4.7, "upper_mark_eV": -0.8}, "Ga 4s": {"electrons_per_atom": 1.1, "centre_eV": -7.2, "lower_mark_eV": -9.0, "upper_mark_eV": -2.1}, "Ga 4p": {"electrons_per_atom": 2.0, "centre_eV": -3.99, "lower_mark_eV": -6.3, "upper_mark_eV": -1.1}}, "states_at_the_fermi_level_per_eV_per_atom": 0.55, "mean_states_per_eV_per_atom_in_ranges_from_the_fermi_level": {"−1.5 to 0 eV": 1.39, "−0.3 to 0 eV": 0.73, "0 to 0.3 eV": 0.52, "0 to 1.5 eV": 0.38}, "shares_at_the_fermi_level_percent": {"Pd 4d": 51, "Ni 3d": 26, "Ga 4p": 9, "Ga 4s": 2, "the rest": 12}, "states_at_the_fermi_level_per_eV_per_atom_of_its_element": {"Ni 3d": 1.55, "Pd 4d": 0.39, "Ga 4s": 0.067, "Ga 4p": 0.26}}, "ground_state": {"method": "r²SCAN", "program": "our DFT code", "energy_above_hull_meV_per_atom": 48, "magnetic_order": "ferromagnetic"}, "notes_on_the_results": {"notes": ["Within 1.5 eV of the Fermi level the density of states, per eV and atom and averaged over about 0.1 eV, is highest (1.85) at the lower end of that range. Within 1.5 eV of the Fermi level it is lowest (0.32) at +1.30 eV."]}, "run_times": {"this_property": ["Our DFT code, r²SCAN single point with density of states, 2 runs (11 atoms, 3,179-point k-mesh for the density of states, spin-polarised): 4.7 min (486 k-points) and 8.4 min (1,764 k-points) on 16 vCPUs (Intel Xeon)."]}}